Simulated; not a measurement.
{"formula": "RbSr2BiO5", "space_group": "Immm", "property": "relaxed structure and formation energy", "method": {"name": "r²SCAN", "program": "dft", "known_error": "On oxides and halides in our tests, it missed measured formation enthalpies by 0.07 eV per atom and volumes by 1% on average. Its competing phases and elements may have used any of our builds. Put on one zero, their energies agreed within 0.13 meV per atom in nine of ten, but about one magnetic run in fifty ended in another state."}, "notes": ["A learned potential took the relaxation's first steps, and DFT finished it. No distortion of lower symmetry was looked for, except any that an order of spins or orbitals brings, so the crystal may be unstable against one.", "The values with spin–orbit coupling rest on a further run, with no atom moved. All the others leave it out. In our tests on four compounds of Pb, formation energies lay 0.12 eV per atom below measured enthalpies on average without the coupling, and 0.03 below with it.", "The hull is built from a list of measured and predicted phases of these elements, in the same method. Most of those were relaxed by a learned potential and then loosely by DFT, which in a few left the potential's cell as it was.", "Without spin–orbit coupling, which lowers free atoms of Tl, Pb, Bi and Po, the cohesive energy is too high.", "A label such as O1 counts that element's sites, in the structure's order.", "The formation energy is relative to bcc Rb, fcc Sr (ferromagnetic in r²SCAN, unlike the real metal; the moments lower that metal by about 8 meV per Sr atom), rhombohedral Bi and O₂ molecules.", "Our list of phases has no other structure of this formula, so none was compared.", "The gap in r²SCAN is typically 20 to 30% too narrow, by our tests."], "structure": {"cell": {"a": 4.234, "b": 6.323, "c": 11.595}, "sites": [["Rb", "2a", 0, 0, 0], ["Sr", "4j", 0.5, 0, 0.2779], ["Bi", "2c", 0.5, 0.5, 0], ["O", "2d", 0.5, 0, 0.5], ["O", "8l", 0, 0.2202, 0.3642]], "relaxed_in": "r²SCAN", "before_relaxation": {"source": "a calculated one from the Alexandria database", "space_group": "Immm", "cell": {"a": 4.309, "b": 6.398, "c": 11.725}, "sites": [["Rb", "2a", 0, 0, 0], ["Sr", "4j", 0.5, 0, 0.2785], ["Bi", "2c", 0.5, 0.5, 0], ["O", "2d", 0.5, 0, 0.5], ["O", "8l", 0, 0.221, 0.3628]]}}, "values": {"formation_energy_eV_per_atom": -2.111, "energy_above_hull_meV_per_atom": 0, "cohesive_energy_eV_per_atom": 4.43, "band_gap_eV": 1.81, "gap_is_direct": false, "least_direct_gap_eV": 1.88, "density_g_per_cm3": 5.88, "volume_Å3_per_atom": 17.24, "magnetic_order": "none", "formation_energy_with_spin_orbit_eV_per_atom": -2.061, "band_gap_with_spin_orbit_eV": 1.85, "least_direct_gap_with_spin_orbit_eV": 1.92, "dimensions_of_bonding": 3, "is_polar": false, "nearest_neighbours_Å": {"Bi–O": 2.1, "Sr–O": 2.42, "Rb–O": 3.16}, "neighbours": {"Rb": "10 O (2 at 3.16 and 8 at 3.18 Å)", "Sr": "7 O (2 at 2.42, 1 at 2.58 and 4 at 2.72 Å)", "Bi": "6 O (4 at 2.10 and 2 at 2.12 Å) [BiO₆ octahedron, angles 83 to 97°]", "O1": "2 Bi at 2.12 Å (180° apart), 2 Sr at 2.58 Å and 2 Rb at 3.16 Å", "O2": "1 Bi at 2.10 Å, 3 Sr (1 at 2.42 and 2 at 2.72 Å) and 2 Rb at 3.18 Å"}, "shortest_distances_of_other_pairs_Å": {"Sr–Bi": 3.33, "Rb–Bi": 3.8, "Rb–Sr": 3.85, "Sr–Sr": 3.86}, "lowest_mixture_of_other_formulas": [{"formula": "Sr6Bi2O11", "space_group": "P1", "share_of_atoms": 0.704, "formation_energy_eV_per_atom": -2.376, "structure_is_by_analogy": true}, {"formula": "Rb3BiO4", "space_group": "P-1", "share_of_atoms": 0.296, "formation_energy_eV_per_atom": -1.397, "structure_is_by_analogy": true}], "energy_above_that_mixture_meV_per_atom": -26}, "notes_on_the_results": {"notes": ["Through its 7 O, Sr shares faces with 2 Bi, edges with 6 Sr, and corners with 1 Sr and 2 Bi. Through its 6 O, Bi shares faces with 4 Sr, and corners with 4 Sr and 2 Bi (Bi–O–Bi 180°). That count leaves out Rb.", "The relaxed crystal is itself among the listed phases, one from Alexandria.", "No moments survive from a start with parallel spins.", "The band gap is indirect, from a point near k = (0.26, 0, 1) to Γ. The least direct gap lies at Γ. Here k is in the reciprocal axes of the conventional cell."]}, "run_times": {"relaxation_and_ground_state": ["The learned potential PET-MAD, first guess at the structure, which DFT may not use (9 atoms): 13 s on 4 vCPUs (Intel Xeon).", "r²SCAN single point, 3 runs (9 atoms): from 9 s (72 k-points, spin-polarised) to 18 s (240 k-points) on 4 vCPUs (Intel Xeon), summing to 36 s.", "r²SCAN relaxation (9 atoms, 72 k-points, 5 steps): 14 s on 4 vCPUs (Intel Xeon).", "r²SCAN single point with band energies, 3 runs (9 atoms, 72 k-points): from 5 s (bands at 16 k-points) to 19 s (bands at 79 k-points) on 4 vCPUs (Intel Xeon), summing to 30 s.", "r²SCAN+SOC single point with band energies (9 atoms, 48 k-points, bands at 11 k-points): 18 s on 4 vCPUs (Intel Xeon).", "Together these used 7.4 vCPU-minutes."]}}